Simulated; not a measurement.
{"material": "amorphous Ba₃₈B₃₁Si₃₁ oxide", "nominal_atomic_percent": {"B": 12.58, "Ba": 15.42, "O": 59.43, "Si": 12.58}, "how_its_cells_were_made": "The learned potential PET-MAD-S 1.6 cooled 6 melts of about 97 atoms (starting temperature 4000 to 4500 K) at 110 to 120 K/ps, with its pressure corrected to DFT's, to 45% of their starting temperature, and then to 300 K in a few ps. VASP, in r²SCAN+rVV10 without spin, then relaxed each glass's atoms and volume at 0 K. Springs kept the hot anions from pairing. So fast a quench leaves more disorder than a real glass has, and the composition may really crystallise or unmix.", "caution": "Some of these results are doubtful; see the notes after them.", "cells": 6, "density": {"method": "The volume that VASP's r²SCAN+rVV10 gave after the learned potential's quench.", "known_error": "It was 4% from the measured density (root mean square) in 45 oxide glasses and dense films.", "g_per_cm3": 3.86}, "thermal_conductivity": {"method": "Calculated by the harmonic theory of Allen and Feldman, in r²SCAN+rVV10 without spin, by our plane-wave PAW DFT code. That relaxed each cell's atoms again at its volume, to 0.003 eV/Å, and found its force constants by perturbation theory, at 500 eV and Γ. They were interpolated to 4×4×4 wavevectors, with the long-ranged forces of the Born charges. A mode's diffusivity sums its couplings to the others by the heat flux, and we gave that sum's delta function a Gaussian's standard deviation of 1.2 to 1.3 meV, which is four spacings of the lower half of the modes. The modes have Bose–Einstein statistics, and the structure is frozen at every temperature. Anharmonicity, the long free paths of sound waves, any electrons' heat and a film's interfaces are left out.", "known_error": "It usually reads low, and it failed its check on films. For about 55 bulk oxide glasses at room temperature, it gave a median 0.8 of the measured value, and 0.65 to 1.1 for eight in ten. About a quarter of those were measured as diffusivities, which we multiplied by our own heat capacities. For 19 oxide and nitride films the median was 0.8 too, but that range was 0.5 to 1.6, and it predicted the changes between one laboratory's films no better than assuming none. In–Zn and In–Ga–Zn oxides read 0.45 to 0.75, and no oxide of Hf or Zr could be checked. Other temperatures are nearly unchecked, and the cold values can be much lower still, as Si₃N₄'s was at 100 K.", "numerical_tests": "In tests on three to fourteen oxide cells each, other k-points, a higher cutoff or HSE06 moved the value at 300 K by under 2%. Twice the atoms moved Al₂O₃'s by 2%, and SiO₂'s by −1 ± 8%. VASP's force constants, with our own sum, agreed within 3% in two cells.", "cautions": ["Some of these results are doubtful; see the notes after them."], "at_300_k_w_per_m_k": 0.408, "its_standard_error_over_the_cells": 0.008, "by_cell_at_300_k_w_per_m_k": {"1": 0.42, "2": 0.391, "3": 0.379, "4": 0.408, "5": 0.42, "6": 0.43}, "thermal_diffusivity_at_300_k_mm2_per_s": 0.23, "by_temperature_w_per_m_k": {"100 K": 0.281, "150 K": 0.334, "200 K": 0.367, "250 K": 0.391, "300 K": 0.408, "400 K": 0.433, "500 K": 0.449, "600 K": 0.46}, "notes_on_the_results": {"cautions": ["In cells 5 and 6, some interpolated modes away from Γ are imaginary, and are left out."]}}, "minimum_thermal_conductivity": {"method": "Cahill and Pohl's formula, for comparison, with the speeds of sound from Voigt's averages of VASP's r²SCAN+rVV10 elastic constants. For those a learned potential proposed how the ions follow a strain.", "known_error": "For about 75 oxides and nitrides, the value at 300 K was a median 1.0 times the measured one, and 0.7 to 1.6 for eight in ten. Such cells' Young's moduli average about a fifth under the measured ones, so the speeds are probably a tenth low.", "longitudinal_and_transverse_speeds_km_per_s": [4.13, 2.16], "at_300_k_w_per_m_k": 0.71, "at_high_temperature_w_per_m_k": 0.76}, "thermodynamics": {"method": "Our harmonic sums over the same r²SCAN+rVV10 modes of our DFT code, at constant volume.", "known_error": "They weren't checked against measurements. They leave out anharmonicity, expansion, the glass transition and the configurational entropy.", "heat_capacity_j_per_g_k": {"100 K": 0.228, "150 K": 0.306, "200 K": 0.368, "250 K": 0.418, "300 K": 0.46, "400 K": 0.525, "500 K": 0.569, "600 K": 0.6}, "vibrational_entropy_at_300_k_j_per_k_and_mole_of_atoms": 20.1, "zero_point_energy_mev_per_atom": 91.2}, "vibrations": {"method": "Our sums over the same harmonic r²SCAN+rVV10 modes and Allen–Feldman diffusivities of our DFT code, with the cells pooled. A participation ratio is 1 where all atoms share a mode's energy equally.", "known_error": "They weren't checked against measurements. In four cells of various glasses, VASP's wavenumbers agreed within about 5 cm⁻¹ (root mean square). So small a cell describes the lowest band poorly, and overstates a localised mode's participation ratio.", "columns": ["per cent of the modes", "their mean diffusivity in mm²/s", "per cent of the conductivity at 300 K", "their mean participation ratio at Γ", "per cent of the infrared intensity at Γ, by the Born charges of every cell"], "by_wavenumber_per_cm": {"0 to 100": [14.7, 0.444, 43.0, 0.2, 1.2], "100 to 200": [17.7, 0.256, 28.9, 0.34, 6.2], "200 to 300": [11.3, 0.177, 11.9, 0.27, 3.5], "300 to 400": [8.1, 0.127, 5.4, 0.26, 2.2], "400 to 500": [8.2, 0.143, 5.3, 0.28, 5.5], "500 to 600": [6.1, 0.073, 1.8, 0.19, 3.2], "600 to 700": [4.8, 0.055, 0.8, 0.16, 2.9], "700 to 800": [6.2, 0.06, 1.0, 0.14, 4.9], "800 to 900": [3.2, 0.037, 0.2, 0.11, 5.3], "900 to 1000": [4.9, 0.072, 0.5, 0.09, 12.3], "1000 to 1100": [6.2, 0.115, 0.8, 0.12, 18.7], "1100 to 1200": [2.7, 0.085, 0.2, 0.08, 7.8], "1200 to 1300": [1.6, 0.079, 0.1, 0.05, 4.8], "1300 to 1400": [1.5, 0.084, 0.0, 0.04, 8.0], "1400 to 1500": [2.4, 0.151, 0.1, 0.05, 11.4], "1500 to 1600": [0.2, 0.063, 0.0, 0.02, 1.7], "1600 to 1700": [0.2, 0.006, 0.0, 0.03, 0.0], "1900 to 2000": [0.1, 0.021, 0.0, 0.02, 0.3]}}, "dielectric_response": {"method": "Perturbation theory in r²SCAN+rVV10 by our DFT code, on a shifted 2×2×2 mesh, with the ions' part from the harmonic modes at Γ. One soft mode can dominate that part in a cell, so these are medians over every cell.", "known_error": "These weren't themselves checked against measurements. In 356 oxide cells both constants were a median 2% above those of a method in VASP, whose static constant erred by about 25% against measured oxides. That one was 1.6 to 1.8 times too high for five of nine films with much La or Zr, and only 0.4 to 0.6 of the four highest measured constants, those of Nb₂O₅, SrTa₂O₆, LaLuO₃ and a bismuth borate.", "electronic_dielectric_constant": 2.7, "static_dielectric_constant": 9.19, "mean_born_charges_e": {"B": 2.1, "Ba": 2.63, "O": -1.77, "Si": 3.07}}, "notes_on_the_results": {"caution": ["In these cells, as last relaxed in r²SCAN+rVV10 by our DFT code, boron has only two neighbours within 2 Å at 1 of 74 sites. The learned potential's fast quench often leaves such atoms, which a real glass needn't have. In r²SCAN+rVV10, cells with them typically have a harmonic mode at 1,800 to 2,100 cm⁻¹, which cells without them lack."]}, "run_times": ["r²SCAN+rVV10 relaxation, perturbation theory with a field and Allen–Feldman sums in our DFT code, 6 runs (96 to 101 atoms): 437 to 511 s each on 16 vCPUs (AMD EPYC)."]}